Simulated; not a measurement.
{"formula": "Ca5Cr3O12", "space_group": "Pnma", "property": "Bader charges", "method": {"name": "r²SCAN+U (U = 1 eV on Cr), with Bader's analysis of the density", "program": "our DFT code", "known_error": "In our tests on over 100 crystals, our DFT code's and VASP's mean charges of an element differed by 0.01 e in the median, and by about 0.3 e at most, in perchlorates, where our DFT code's match a calculation with all the electrons."}, "notes": ["Sites are numbered by element in the order of the structure's list, and are given only where an element's atoms differ by 0.05 e or more.", "A Bader charge is not an oxidation state: in a salt it's usually smaller, and in an alloy it also counts how the atoms share the space.", "Our own script averages the atoms' charges, and gives any maximum of the density on a bond between two like atoms of a non-metal or metalloid to those atoms.", "Electrons between the atoms, as in an electride, count as an atom's unless the density has a maximum there.", "The remaining notes are on the crystal's structure and ground state.", "r²SCAN+U can choose the wrong magnetic order, or give one to a crystal that really has none."], "caution": "The crystal's structure or ground state is in some doubt; see the notes after the results.", "values": {"mean_charges_e": {"Ca": 1.62, "Cr": 2.02, "O": -1.18}, "charges_of_unlike_sites_e": {"Cr1": 2.06, "Cr2": 2.0, "O1": -1.09, "O2": -1.13, "O3": -1.19, "O4": -1.16, "O5": -1.2, "O6": -1.22, "O7": -1.22}, "mean_basin_volumes_Å3": {"Ca": 12.1, "Cr": 7.9, "O": 15.9}}, "structure": {"cell": {"a": 6.719, "b": 16.009, "c": 10.27}, "sites": [["Ca", "4c", 0.0441, 0.25, 0.179], ["Ca", "8d", 0.1245, 0.5923, 0.567], ["Ca", "8d", 0.1829, 0.6064, 0.1683], ["Cr", "4c", 0.0269, 0.25, 0.578], ["Cr", "8d", 0.1373, 0.5721, 0.8712], ["O", "4c", 0.276, 0.25, 0.5918], ["O", "4c", 0.4286, 0.25, 0.0742], ["O", "8d", 0.0415, 0.1202, 0.0342], ["O", "8d", 0.0437, 0.6569, 0.3563], ["O", "8d", 0.0731, 0.0085, 0.7684], ["O", "8d", 0.1886, 0.0398, 0.4849], ["O", "8d", 0.2241, 0.6522, 0.7721]], "relaxed_in": "r²SCAN+U (U = 1 eV on Cr)", "starting_structure": "a calculated one from the Materials Project"}, "ground_state": {"method": "r²SCAN+U", "program": "our DFT code", "energy_above_hull_meV_per_atom": 13, "magnetic_order": "ferromagnetic", "kind_of_order_is_decided_in_this_method": false}, "notes_on_the_results": {"notes": ["The remaining notes are on the crystal's structure and ground state.", "The magnetic order is undecided, since the lowest states are too close to rank with confidence.", "The ground state's Fermi level lies about 0.4 eV below a gap of about 0.9 eV, with 8 holes between them for every 80 atoms.", "The crystal comes out as a metal with its U, which suits insulators: a U favours moments, and an order of charges or orbitals that would open a gap can be missed."]}, "run_times": {"this_property": ["Our DFT code, r²SCAN+U single point with Bader charges (80 atoms, 96 k-points, spin-polarised): 5.5 min on 32 vCPUs (AMD EPYC)."]}}